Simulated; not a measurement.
{"formula": "VCr2Ga", "space_group": "Ama2", "property": "surface energy and work function", "of": {"face": "(0 1 0)", "terminations": ["2 Ga, with VCr at 0.84 Å beneath it as cut", "VCr, with 2 Cr at 0.87 Å beneath it as cut"]}, "method": {"name": "r²SCAN on a slab", "program": "dft", "known_error": "In our r²SCAN tests on four faces of Fe and Ni, work functions were 0.25 to 1.0 eV too low, and Fe's mean surface energy matched measurement; other magnets' are untested."}, "notes": ["The slab was started in the crystal's magnetic order, and no other was tried at the face.", "The surface stress is rough: in our test on one face of a metal, it went from 0.8 to 1.9 N/m with the mesh and the thickness.", "The moments are sizes, for each element's outermost atoms, however deep those lie. Each is within a sphere whose radius is about 0.4 of its atom's shortest bond, so a change in that bond at the face changes the value by that alone.", "The cut breaks 24.3 Cr–Ga (2.65 to 2.76 Å), 18.2 V–Cr (2.43 to 2.96 Å), 12.2 Cr–Cr (2.90 to 2.93 Å) and 12.2 V–Ga (2.66 to 2.76 Å) bonds per nm², for the two new faces together.", "The slab's two sides differ, so its energy and stress are their means, and any pair of numbers is in the order of the terminations.", "The slab is bare and stoichiometric. A learned potential (PET-OMat) chose its cut and starting positions, from which r²SCAN relaxed it, with its middle held. A reconstruction may have been missed, and no other thickness was tried.", "The remaining notes are on the crystal's structure and ground state.", "r²SCAN puts the magnetic metals Cr, Fe and Co too low in energy beside many of their compounds, so one that has been made can seem unstable, most of all where that element is among its competing phases.", "r²SCAN can give a metal moments that are too large, or that the real one lacks, and can choose the wrong order.", "r²SCAN's large moments on Cr made several metals' volumes over 5% too large in our tests."], "caution": "The crystal's structure or ground state is in some doubt; see the notes after the results.", "structure": {"cell": {"a": 4.832, "b": 6.831, "c": 6.81}, "sites": [["V", "4b", 0.25, 0.1248, 0], ["Cr", "4a", 0, 0, 0.3772], ["Cr", "4b", 0.25, 0.3699, 0.2592], ["Ga", "4b", 0.25, 0.2459, 0.6293]], "relaxed_in": "r²SCAN", "starting_structure": "a calculated one from the Open Quantum Materials Database", "slab": {"atoms": 32, "thickness_A": 13.7, "surface_cell": {"a": 4.83, "b": 6.81, "gamma": 90.0}}}, "values": {"mean_surface_energy_J_per_m2": 2.21, "work_function_eV": [4.55, 3.89], "mean_tensile_surface_stress_averaged_over_directions_N_per_m": 1.1, "outer_atoms_move_out_from_slab_middle_A": [{"Ga": -0.12}, {"Cr": 0.01, "V": -0.04}], "moment_within_spheres_of_topmost_atoms_μB": [{"V": 1.94, "Cr": 3.14}, {"V": 2.17, "Cr": 3.48}], "their_moment_within_spheres_in_the_crystal_μB": [{"V": 1.79, "Cr": 2.56}, {"V": 1.79, "Cr": 2.56}]}, "ground_state": {"method": "r²SCAN", "program": "dft", "energy_above_hull_meV_per_atom": 59, "magnetic_order": "ferrimagnetic", "kind_of_order_is_decided_in_this_method": false}, "notes_on_the_results": {"notes": ["Another cut of this face gives 2.12 J/m².", "The remaining notes are on the crystal's structure and ground state.", "Another structure of this formula, one built by analogy with a form of Mn₂VGa, in space group Fm-3m, lies 43 meV per atom below the crystal.", "The magnetic order is undecided, since the lowest states are too close to rank with confidence.", "In its magnetic order, a distortion strains the crystal by up to 0.6% and shifts atoms by up to 0.06 Å, which is averaged out in the structure that is given."]}, "run_times": {"this_property": ["The learned potential PET-OMat, first guess at the structure, which DFT may not use (8 atoms): 12 s on 4 vCPUs (AMD EPYC).", "The learned potential PET-OMat, screening and relaxations of candidate slabs, 3 runs (at most 96 atoms): from 59 s (1 face) to 4.3 min (15 faces) on 16 vCPUs (AMD EPYC), summing to 6.3 min.", "r²SCAN relaxation in a fixed cell, 8 runs (spin-polarised, cell with vacuum): from 3.1 min (24 atoms, 64 k-points, 6 steps) to 9.8 min (48 atoms, 36 k-points, 8 steps) on 16 vCPUs (AMD EPYC), summing to 43 min.", "r²SCAN single point, 14 runs (spin-polarised): from 58 s (8 atoms, 2,016 k-points) to 9.4 min (32 atoms, 96 k-points, cell with vacuum) on 16 vCPUs, summing to 55 min.", "Together these used 28 vCPU-hours.", "These runs were for 8 cuts of its faces together."]}}